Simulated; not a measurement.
{"formula": "HgGa2Se2", "space_group": "R-3m", "property": "point defect", "of": {"defect": "Se vacancy"}, "method": {"name": "r²SCAN+rVV10 supercell at one k-point, searched from several starting structures in PBEsol, corrected for its size, and set against HSE06's band edges", "program": "VASP 6.6.1, with our DFT code for the band edges and the permittivity, and pydefect 0.10.1 for the correction", "known_error": "Seven anion vacancies' levels were 0.6 eV from measured ones on average; formation energies were 0.5 eV off for Schottky and Frenkel pairs, nearly all in halides, and a like calculation of neutral oxygen vacancies was 0.8 eV off."}, "notes": ["The remaining notes are on the crystal's structure and ground state.", "The gap in r²SCAN+rVV10 is typically 20 to 30% too narrow, by our tests."], "caution": "Some of these results are doubtful; see the notes after them.", "structure": {"cell": {"a": 3.74, "c": 32.624}, "sites": [["Hg", "3a", 0, 0, 0], ["Ga", "6c", 0, 0, 0.4628], ["Se", "6c", 0, 0, 0.2396]], "relaxed_in": "r²SCAN+rVV10", "starting_structure": "a calculated one from the Alexandria database"}, "values": {"stable_charges": null, "transition_levels": null, "formation_energy_with_fermi_level_at_valence_band_top_eV": null, "formation_energy_with_fermi_level_in_mid_gap_eV": null}, "ground_state": {"method": "r²SCAN+rVV10", "program": "our DFT code", "energy_above_hull_meV_per_atom": 49, "magnetic_order": "none"}, "notes_on_the_results": {"notes": ["Charges from +2 to −2 were calculated, in a supercell of 50 atoms whose images lie 9.9 Å apart. There, at one mean-value k-point, away from Γ, VASP relaxed nine defect structures with PBEsol, and then, with r²SCAN+rVV10, the best at each charge that the defect held. A relaxation stops, often at its first step in the second functional, once it is predicted to gain under 4 meV more in the first or 8 meV in the second, and that gain is counted. One that runs out of steps may have up to 50 meV left. The size correction (after Kumagai and Oba) uses a static permittivity taken as 7.4 to 10.1 by axis. In our DFT code's perturbation theory with r²SCAN a polar vibration is too near zero in frequency to fix the permittivity, and that vibration is taken as real and very soft.", "The band edges are HSE06's, by our DFT code, 1.8 eV apart. Aligned by the mean electrostatic potential, HSE06's valence-band top lies 0.16 eV below r²SCAN+rVV10's, and its conduction-band bottom 0.19 eV above r²SCAN+rVV10's, whose gap is 1.44 eV with the supercell's settings. These values leave out spin–orbit coupling, which narrows the ground state's gap by 0.09 eV. Unless it is said below, a deep level stays put while those edges move, so its depth changes by that edge's shift.", "The defect's levels aren't settled, since at a charge of +2, 0 and −2 the whole cell rearranged. Started from the same rearrangement, the perfect supercell falls by 0.81 eV in PBEsol, so at the search's rough settings the crystal itself isn't stable.", "These further numbers aren't settled. States at a charge of +2, 0 and −2 aren't counted, since the whole cell rearranged. If they are counted, then by r²SCAN+rVV10's own states, at +2, 0 and −2, (+2/0) lies 0.64 eV above the valence-band top, and (0/−2) lies 0.55 eV below the conduction-band bottom. A rearranged cell's energy may include the 0.81 eV that the perfect supercell gains too. The formation energy in mid-gap is then 1.66 eV, under the conditions of growth that favour the defect most.", "The remaining notes are on the crystal's structure and ground state.", "The crystal's relaxation began in space group C2/m with 5 atoms in the primitive cell, and ended within 0.03 Å of the higher symmetry of space group R-3m."]}, "run_times": {"this_property": ["Our DFT code, r²SCAN single point, 2 runs (5 atoms): 7 s (72 k-points) and 13 s (300 k-points) on 4 vCPUs (AMD EPYC).", "Our DFT code, r²SCAN single point with band energies, 2 runs (5 atoms, 72 k-points): 8 s (bands at 26 k-points) and 15 s (bands at 146 k-points) on 4 vCPUs (AMD EPYC).", "Our DFT code, HSE06 single point with band energies (5 atoms, 72 k-points, bands at 2 k-points): 27 s on 16 vCPUs (AMD EPYC).", "Our DFT code, r²SCAN single point with band energies (5 atoms, 192 k-points, bands at 4 k-points): 7 s on 4 vCPUs (Intel Xeon 6975P-C).", "Our DFT code, r²SCAN DFPT Γ-point phonons, permittivity and Born charges with their ground state (5 atoms, 110 k-points, 1,323-point k-mesh for the density and further k-points of its own for the field's response): 2.0 min on 16 vCPUs (Intel Xeon 6975P-C).", "pydefect, finite-size charge corrections, 8 runs: 2 to 4 s each on 4 vCPUs (Intel Xeon), summing to 24 s.", "Its runs, timed or not, include those on the perfect crystal, and any on an element, but not those behind its hull of competing phases."]}}